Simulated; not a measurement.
{"formula": "Tl2CoGeO6", "space_group": "R3", "property": "refractive index and optical absorption", "method": {"name": "r²SCAN+U by independent particles, moved to HSE06's gap, without excitons, local fields, phonons or spin–orbit coupling", "program": "dft", "known_error": "We have no test on magnets, and in our tests on 54 other crystals with direct gaps over 1.2 eV, it missed the refractive index measured below the gap by 3% on average."}, "notes": ["HSE06 can hold up moments and open a false gap in a compound that is really a metal, as many with one d electron or a mixed valence are.", "The onsets share the error of HSE06's gap. In our tests on 44 magnetic insulators of 3d metals, HSE06 missed the measured gap, mostly an edge of absorption, by 0.7 eV on average, and was usually too wide.", "The remaining notes are on the crystal's structure and ground state.", "In our tests on oxides, the gap in r²SCAN with a U missed measured ones by 0.5 eV on average, and was about as often too wide as too narrow.", "r²SCAN+U can choose the wrong magnetic order, or give one to a crystal that really has none."], "caution": "Some of these results are doubtful; see the notes after them.", "structure": {"cell": {"a": 5.396, "c": 13.636}, "sites": [["Tl", "3a", 0, 0, 0], ["Tl", "3a", 0, 0, 0.4994], ["Co", "3a", 0, 0, 0.2334], ["Ge", "3a", 0, 0, 0.7291], ["O", "9b", 0.0113, 0.4011, 0.4689], ["O", "9b", 0.0755, 0.7107, 0.308]], "relaxed_in": "r²SCAN+U (U = 2.3 eV on Co)", "starting_structure": "a calculated one from the Alexandria database"}, "values": {"refractive_index_at_long_wavelengths": 2.35, "electronic_permittivity": 5.53, "refractive_index_at_589_nm": 2.57, "refractive_index_at_589_nm_by_polarisation": {"across c": 2.63, "along c": 2.45}, "birefringence_at_long_wavelengths": 0.195, "birefringence_at_589_nm": 0.179, "abbe_number": null, "onset_of_direct_absorption_at_1_per_μm_eV": 1.93, "onset_above_band_gap_eV": 0.96, "onset_of_direct_absorption_at_10_per_μm_eV": 2.83, "direct_absorption_at_589_nm_per_μm": 1.4, "efficiency_of_an_ideal_solar_cell_0.5_μm_thick_by_direct_absorption_percent": 13.2}, "ground_state": {"method": "r²SCAN+U", "program": "dft", "energy_above_hull_meV_per_atom": 47, "magnetic_order": "antiferromagnetic"}, "notes_on_the_results": {"notes": ["Every transition is moved up by 0.66 eV, which makes the least direct gap 0.99 eV, as in HSE06. That is also its band gap, to within 0.02 eV.", "The transition across r²SCAN+U's least direct gap is forbidden or nearly so: its Kane energy 2|p|²/m is under 0.01 eV. The first transition at that point whose mean Kane energy is 1 eV or more lies 1.21 eV higher.", "Direct absorption that is under 1 per μm, but can still matter in a thick piece, begins at the least direct gap of 0.99 eV.", "Some polarisation reaches 1 per μm at 1.80 eV, and at 2.16 eV all of them do, a spread of 0.36 eV. By axis, it is first reached at 1.86 eV across c and 2.16 eV along c.", "Up to 8 eV, the mean ε₂, smoothed by 0.1 eV, has peaks of 4.3 at 4.0 eV, 3.8 at 5.5 eV and 3.7 at 6.7 eV.", "Light of 589 nm lies above the direct gap, so the index there is the real part of a complex one, which we haven't tested and which can change fast with the wavelength. The mean index rises by 0.1540 from 656 to 486 nm, for an Abbe number of 10.2, which doesn't count, since the crystal absorbs at or near those wavelengths.", "Sunlight (AM1.5G) offers 49.8 mA/cm² above the band gap of 0.97 eV, of which a film 500 nm thick on a mirror, with no reflection at its front, absorbs 21.7. With only the radiative loss of a perfect absorber with that gap, a film's efficiency would be 13.2%. That is as uncertain as the absorption near the edge.", "The shift exceeds the gap that it corrects, so the strength of the absorption near the edge is uncertain. Where that absorption is strong, the index is uncertain too, even at long wavelengths. In a magnet one shift for all transitions is crude, and those within an ion's own shell, which colour many such crystals, are missing. If p, d or f levels of Tl form a band edge, spin–orbit coupling mixes them, which can brighten a weak or forbidden transition, though not one that parity forbids, and can shrink the spread between polarisations."]}, "run_times": {"this_property": ["HSE06 single point, 2 runs (20 atoms, 32 k-points, spin-polarised): 1.8 to 1.9 min each on 16 vCPUs (Intel Xeon).", "PBEsol+U single point, 2 runs (20 atoms, 12 k-points, spin-polarised): 19 to 20 s each on 4 vCPUs (Intel Xeon).", "PBEsol+U search for the lowest filling of the orbitals (20 atoms, 12 k-points, spin-polarised, light settings): 90 s on 4 vCPUs (Intel Xeon).", "r²SCAN+U single point with independent-particle optics (20 atoms, 200 k-points, 157 bands, k·p interpolation between the k-points, spin-polarised): 8.3 min on 16 vCPUs (Intel Xeon).", "r²SCAN+U single point with independent-particle optics (20 atoms, 200 k-points, 1 k-point for the optics, 33 empty bands, spin-polarised): 4.5 min on 16 vCPUs (Intel Xeon).", "Together these used 4.5 vCPU-hours."]}}